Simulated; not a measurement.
{"series": "Binding of L, with a charge of 0, to give Au(I) with 2 × L, at a net charge of +1", "what_changes": "the ligand L", "about": "These values are gathered from the members' own records, and the series may have further members that aren't given here. A pair of members is compared in the methods that have both. The methods disagree on it if two put it in opposite orders, each by more than any stated margin, and it's otherwise too close to tell if one is within that margin. Signs are counted likewise. A percentage is null where the mean size is within the margin. Agreement between methods doesn't show that they're right.", "quantities": [{"quantity": "log₁₀ K of binding, with 12 outer waters", "methods_and_checks": ["Single points in def2-TZVPD and SMD water, with any CCSD(T) in a local approximation (DLPNO) and near its basis limit, on B3LYP-D4's structures and vibrations of the lowest forms that a learned potential proposed, at 25 °C. Any CCSD(T) has ωB97M-V's outer waters. All methods share their arrangements, which scatter by about 6 kJ/mol a solute, so small differences between members may be chance. Against 553 binding constants that were measured, or follow from measured constants, ωB97M-V's values with 12 outer waters were 2.5 powers of ten off on average (50% of their mean size), with a mean error of +1.8. The other methods' average misses were: PBE0-D3(BJ) 3.3, r²SCAN-D4 2.9, CCSD(T) 2.5 (on 131). Between like-charged cases that differ only in the ion or the ligand, the 2741 changes were off by 67% of their measured mean size, and 92% of the 1754 of a power of ten or more had the right sign. Within one oxidation state, the 2708 changes were off by 67% of their measured mean size, and 92% of the 1736 of a power of ten or more had the right sign. The check of ωB97M-V, whose marks were 2 powers of ten, 50% and 85%, was missed."], "members": [{"member": "1,2,4-triazole, as C₂H₃N₃", "note": "[Au(C₂H₃N₃)(H₂O)]⁺ + C₂H₃N₃ ⇌ [Au(C₂H₃N₃)₂]⁺ + H₂O.", "ωB97M-V": 6.9, "PBE0-D3(BJ)": 7.5, "r²SCAN-D4": 6.7, "CCSD(T)": 8.2}, {"member": "ammonia, as NH₃", "note": "[Au(NH₃)(H₂O)]⁺ + NH₃ ⇌ [Au(NH₃)₂]⁺ + H₂O.", "ωB97M-V": 11.7, "PBE0-D3(BJ)": 11.8, "r²SCAN-D4": 11.1, "CCSD(T)": 12.8}, {"member": "hydroxylamine, as NH₂OH", "note": "[Au(NH₂OH)(H₂O)]⁺ + NH₂OH ⇌ [Au(NH₂OH)₂]⁺ + H₂O.", "ωB97M-V": 7.0, "PBE0-D3(BJ)": 8.4, "r²SCAN-D4": 7.7, "CCSD(T)": 8.3}, {"member": "imidazole, as C₃H₄N₂", "note": "[Au(C₃H₄N₂)(H₂O)]⁺ + C₃H₄N₂ ⇌ [Au(C₃H₄N₂)₂]⁺ + H₂O.", "ωB97M-V": 10.0, "PBE0-D3(BJ)": 10.6, "r²SCAN-D4": 10.4, "CCSD(T)": 11.4}, {"member": "pyrazole, as C₃H₄N₂", "note": "[Au(C₃H₄N₂)(H₂O)]⁺ + C₃H₄N₂ ⇌ [Au(C₃H₄N₂)₂]⁺ + H₂O.", "ωB97M-V": 8.7, "PBE0-D3(BJ)": 8.1, "r²SCAN-D4": 8.4, "CCSD(T)": 9.9}, {"member": "thiourea, as CH₄N₂S", "note": "[Au(CH₄N₂S)(H₂O)]⁺ + CH₄N₂S ⇌ [Au(CH₄N₂S)₂]⁺ + H₂O. Its record lists a doubt.", "ωB97M-V": 10.2, "PBE0-D3(BJ)": 11.9, "r²SCAN-D4": 10.8, "CCSD(T)": 11.2}], "agreement": {"margin": 0.5, "all methods": {"on_each_member's_sign": {"agree": 6, "disagree": 0}, "on_each_pair's_order": {"agree": 11, "disagree": 0, "too_close_to_tell": 4}}, "PBE0-D3(BJ) against ωB97M-V": {"on_each_member's_sign": {"agree": 6, "disagree": 0}, "on_each_pair's_order": {"agree": 11, "disagree": 0, "too_close_to_tell": 4}, "mean_difference": 0.633, "mean_absolute_difference_as_percent_of_the_mean_size": 9.2, "mean_absolute_difference_in_changes_between_members_as_percent_of_their_mean_size": 44.1}, "r²SCAN-D4 against ωB97M-V": {"on_each_member's_sign": {"agree": 6, "disagree": 0}, "on_each_pair's_order": {"agree": 12, "disagree": 0, "too_close_to_tell": 3}, "mean_difference": 0.1, "mean_absolute_difference_as_percent_of_the_mean_size": 5.1, "mean_absolute_difference_in_changes_between_members_as_percent_of_their_mean_size": 28.1}, "CCSD(T) against ωB97M-V": {"on_each_member's_sign": {"agree": 6, "disagree": 0}, "on_each_pair's_order": {"agree": 13, "disagree": 0, "too_close_to_tell": 2}, "mean_difference": 1.22, "mean_absolute_difference_as_percent_of_the_mean_size": 13.4, "mean_absolute_difference_in_changes_between_members_as_percent_of_their_mean_size": 7.7}}}, {"quantity": "log₁₀ K of binding, with no outer waters", "methods_and_checks": ["Single points in def2-TZVPD and SMD water, with any CCSD(T) in a local approximation (DLPNO) and near its basis limit, on B3LYP-D4's structures and vibrations of the lowest forms that a learned potential proposed, at 25 °C. Each species' form was chosen by ωB97M-V, allowing for outer waters, and so needn't be its lowest without them, or in another method. Against 553 binding constants that were measured, or follow from measured constants, ωB97M-V's values with no outer waters were 9.3 powers of ten off on average (185% of their mean size), with a mean error of +9.3. The other methods' average misses were: PBE0-D3(BJ) 10.0, r²SCAN-D4 10.1, LC-ωPBE-D3(BJ) 10.4, CCSD(T) 9.1 (on 188). Between like-charged cases that differ only in the ion or the ligand, the 2741 changes were off by 121% of their measured mean size, and 93% of the 1754 of a power of ten or more had the right sign. Within one oxidation state, the 2708 changes were off by 120% of their measured mean size, and 93% of the 1736 of a power of ten or more had the right sign. The check of ωB97M-V, whose marks were 2 powers of ten, 50% and 85%, was missed."], "members": [{"member": "1,2,4-triazole, as C₂H₃N₃", "note": "[Au(C₂H₃N₃)(H₂O)]⁺ + C₂H₃N₃ ⇌ [Au(C₂H₃N₃)₂]⁺ + H₂O.", "ωB97M-V": 8.0, "PBE0-D3(BJ)": 9.2, "r²SCAN-D4": 8.7, "LC-ωPBE-D3(BJ)": 9.4, "CCSD(T)": 9.3}, {"member": "ammonia, as NH₃", "note": "[Au(NH₃)(H₂O)]⁺ + NH₃ ⇌ [Au(NH₃)₂]⁺ + H₂O.", "ωB97M-V": 12.4, "PBE0-D3(BJ)": 13.7, "r²SCAN-D4": 13.2, "LC-ωPBE-D3(BJ)": 13.4, "CCSD(T)": 13.4}, {"member": "hydroxylamine, as NH₂OH", "note": "[Au(NH₂OH)(H₂O)]⁺ + NH₂OH ⇌ [Au(NH₂OH)₂]⁺ + H₂O.", "ωB97M-V": 8.7, "PBE0-D3(BJ)": 10.2, "r²SCAN-D4": 10.2, "LC-ωPBE-D3(BJ)": 9.6, "CCSD(T)": 10.0}, {"member": "imidazole, as C₃H₄N₂", "note": "[Au(C₃H₄N₂)(H₂O)]⁺ + C₃H₄N₂ ⇌ [Au(C₃H₄N₂)₂]⁺ + H₂O.", "ωB97M-V": 10.8, "PBE0-D3(BJ)": 12.1, "r²SCAN-D4": 11.8, "LC-ωPBE-D3(BJ)": 12.3, "CCSD(T)": 12.3}, {"member": "pyrazole, as C₃H₄N₂", "note": "[Au(C₃H₄N₂)(H₂O)]⁺ + C₃H₄N₂ ⇌ [Au(C₃H₄N₂)₂]⁺ + H₂O.", "ωB97M-V": 8.6, "PBE0-D3(BJ)": 10.0, "r²SCAN-D4": 9.7, "LC-ωPBE-D3(BJ)": 10.0, "CCSD(T)": 9.9}, {"member": "thiourea, as CH₄N₂S", "note": "[Au(CH₄N₂S)(H₂O)]⁺ + CH₄N₂S ⇌ [Au(CH₄N₂S)₂]⁺ + H₂O. Its record lists a doubt.", "ωB97M-V": 12.9, "PBE0-D3(BJ)": 14.8, "r²SCAN-D4": 14.3, "LC-ωPBE-D3(BJ)": 14.5, "CCSD(T)": 14.0}], "agreement": {"margin": 0.5, "all methods": {"on_each_member's_sign": {"agree": 6, "disagree": 0}, "on_each_pair's_order": {"agree": 12, "disagree": 0, "too_close_to_tell": 3}}, "PBE0-D3(BJ) against ωB97M-V": {"on_each_member's_sign": {"agree": 6, "disagree": 0}, "on_each_pair's_order": {"agree": 13, "disagree": 0, "too_close_to_tell": 2}, "mean_difference": 1.43, "mean_absolute_difference_as_percent_of_the_mean_size": 14.0, "mean_absolute_difference_in_changes_between_members_as_percent_of_their_mean_size": 11.1}, "r²SCAN-D4 against ωB97M-V": {"on_each_member's_sign": {"agree": 6, "disagree": 0}, "on_each_pair's_order": {"agree": 13, "disagree": 0, "too_close_to_tell": 2}, "mean_difference": 1.08, "mean_absolute_difference_as_percent_of_the_mean_size": 10.6, "mean_absolute_difference_in_changes_between_members_as_percent_of_their_mean_size": 15.5}, "LC-ωPBE-D3(BJ) against ωB97M-V": {"on_each_member's_sign": {"agree": 6, "disagree": 0}, "on_each_pair's_order": {"agree": 12, "disagree": 0, "too_close_to_tell": 3}, "mean_difference": 1.3, "mean_absolute_difference_as_percent_of_the_mean_size": 12.7, "mean_absolute_difference_in_changes_between_members_as_percent_of_their_mean_size": 13.2}, "CCSD(T) against ωB97M-V": {"on_each_member's_sign": {"agree": 6, "disagree": 0}, "on_each_pair's_order": {"agree": 13, "disagree": 0, "too_close_to_tell": 2}, "mean_difference": 1.25, "mean_absolute_difference_as_percent_of_the_mean_size": 12.2, "mean_absolute_difference_in_changes_between_members_as_percent_of_their_mean_size": 8.2}}}, {"quantity": "the product's shortest bond from the centre to that ligand, in Å", "methods_and_checks": ["B3LYP-D4 in C-PCM water, with no outer waters. Each species' form was chosen by ωB97M-V, allowing for outer waters, and so needn't be its lowest without them, or in another method."], "members": [{"member": "1,2,4-triazole, as C₂H₃N₃", "note": "In [Au(C₂H₃N₃)₂]⁺.", "B3LYP-D4": 2.032}, {"member": "ammonia, as NH₃", "note": "In [Au(NH₃)₂]⁺.", "B3LYP-D4": 2.064}, {"member": "hydroxylamine, as NH₂OH", "note": "In [Au(NH₂OH)₂]⁺.", "B3LYP-D4": 2.066}, {"member": "imidazole, as C₃H₄N₂", "note": "In [Au(C₃H₄N₂)₂]⁺.", "B3LYP-D4": 2.03}, {"member": "pyrazole, as C₃H₄N₂", "note": "In [Au(C₃H₄N₂)₂]⁺.", "B3LYP-D4": 2.026}, {"member": "thiourea, as CH₄N₂S", "note": "In [Au(CH₄N₂S)₂]⁺.", "B3LYP-D4": 2.333}]}]}